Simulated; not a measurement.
{"formula": "CsAuGa2", "space_group": "Cmcm", "property": "Mössbauer parameters", "of": {"nucleus": "197Au"}, "method": {"name": "r²SCAN", "program": "dft", "known_error": "Those of linear gold(I) were 11 to 38% too small, and those of square-planar gold(III) up to 1.9 mm/s off, most of all where the measured one is near zero."}, "notes": ["Spin–orbit coupling is left out, which can move the gradients at and beside Au. In our tests it moved some heavy elements' by next to nothing, and Bi's in Bi₂Se₃ by over half.", "The line was fitted to shifts from −1.47 to +2.45 mm/s, so one outside that range may be further off."], "values": {"sites": {"Au": {"isomer_shift_mm_per_s": null, "quadrupole_splitting_mm_per_s": 2.53, "Vzz_1e21_V_per_m2": 23.8, "asymmetry": 0.07, "Vzz_axis": "along b"}}}, "structure": {"cell": {"a": 4.34, "b": 14.012, "c": 7.647}, "sites": [["Cs", "4c", 0, 0.0352, 0.25], ["Au", "4c", 0, 0.7701, 0.25], ["Ga", "8f", 0, 0.3057, 0.0641]], "relaxed_in": "r²SCAN", "starting_structure": "a calculated one from the Alexandria database"}, "ground_state": {"method": "r²SCAN", "program": "dft", "energy_above_hull_meV_per_atom": 35, "magnetic_order": "none"}, "notes_on_the_results": {"notes": ["The parameters are for atoms at rest. Velocities are for the γ ray of 77.3 keV. The splitting has the sign of eQVzz, for the ground level's tabulated quadrupole moment Q of +547 mb (Stone, IAEA, INDC(NDS)-0833, 2021).", "At Au the isomer shift comes out as +4.24 mm/s.", "By Löwdin's projections in the DFT code, Au's d orbitals hold 9.56 electrons, and dxy + dx²−y² − (dxz + dyz)/2 − dz² is −0.11, with z along the axis of Vzz. These counts move charge from anions to cations, so they compare only between sites with like neighbours, and to about 0.03 electron. A positive imbalance makes Vzz more positive, but uneven p orbitals, which aren't counted, often outweigh it.", "The isomer shift is against a source in Pt, from the density at the nucleus by a straight line that is fitted to the measured shifts of 12 sites. It misses those by nearly a fifth of their range, so the shift isn't given as a value."]}, "run_times": {"this_property": ["r²SCAN single point with electric field gradients (8 atoms, 1,764 k-points): 97 s on 4 vCPUs (Intel Xeon).", "r²SCAN single point with electric field gradients on a coarser k-mesh as a check (8 atoms, 900 k-points): 71 s on 4 vCPUs (Intel Xeon).", "r²SCAN single point (8 atoms, 384 k-points): 51 s on 4 vCPUs (Intel Xeon).", "Together these used 15 vCPU-minutes."]}}